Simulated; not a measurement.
{"formula": "Mg2HfO4", "space_group": "Fd-3m", "property": "Seebeck coefficient against doping and temperature", "of": {"carriers": "electrons"}, "method": {"name": "Boltzmann equation at a constant relaxation time, on HSE06's bands with spin–orbit coupling, as our own script fitted them to its levels and r²SCAN's", "program": "The DFT code and BoltzTraP2 26.3.1", "known_error": "In our only tests with gaps over 1 eV in r²SCAN, on three oxides and TiCoSb, whose gaps reach 2.2 eV, it fell short of all 14 measured coefficients, typically by a third."}, "notes": ["BoltzTraP2 interpolated the bands from 66 k-points that symmetry leaves distinct, and misses further points near the edges by about 3 meV.", "Each mass is that of one parabolic band with as many electrons and the same conductivity or Seebeck coefficient.", "While one sign of carrier conducts, the coefficient depends on how the relaxation time changes with energy, and not on its length. The second set of values has scattering in proportion to the density of states, which in doped crystals missed measurements by more, nearly always falling short, and sometimes had the wrong sign.", "The highest power factor is sought among the dopings of 10¹⁷ to 10²¹ per cm³ that give the coefficient the carriers' own sign, and leave the Fermi level within 0.5 eV of the gap.", "Doping only moves the Fermi level in the static crystal's bands, which is crude at 10²¹ per cm³. Phonon drag and polarons are left out, and whether the crystal can be so doped or so heated isn't calculated.", "The remaining notes are on the crystal's structure and ground state.", "The gap in r²SCAN is typically 20 to 30% too narrow, by our tests."], "caution": "Some of these results are doubtful; see the notes after them.", "values": {"net_doping_per_cm3": [1e+18, 1e+19, 1e+20, 1e+21], "seebeck_coefficient_microvolt_per_K": {"300 K": [-373, -185, -55, null], "600 K": [-463, -268, -103, null], "900 K": [-516, -320, -141, null]}, "seebeck_coefficient_with_scattering_by_density_of_states_microvolt_per_K": {"300 K": [-324, -144, -34, null], "600 K": [-414, -222, -68, null], "900 K": [-466, -271, -99, null]}, "conductivity_over_relaxation_time_1e18_per_ohm_m_s": {"300 K": [0.071, 0.7, 6.6, null], "600 K": [0.069, 0.68, 6.5, null], "900 K": [0.067, 0.66, 6.4, null]}, "fermi_level_above_the_conduction_band_bottom_eV": {"300 K": [-0.05, 0.03, 0.19, null], "600 K": [-0.15, -0.02, 0.18, null], "900 K": [-0.27, -0.09, 0.16, null]}, "conductivity_mass_in_electron_masses": {"300 K": [0.4, 0.4, 0.43, null], "600 K": [0.41, 0.41, 0.43, null], "900 K": [0.42, 0.43, 0.44, null]}, "seebeck_mass_in_electron_masses": {"300 K": [0.39, 0.39, 0.4, null], "600 K": [0.39, 0.4, 0.4, null], "900 K": [0.4, 0.4, 0.4, null]}, "highest_power_factor_over_relaxation_time_1e10_W_per_m_K2_s": {"300 K": 2.6, "600 K": 7.2, "900 K": 13}, "doping_at_that_power_factor_per_cm3": {"300 K": 2e+19, "600 K": 6e+19, "900 K": 1e+20}, "seebeck_coefficient_at_that_power_factor_microvolt_per_K": {"300 K": -131, "600 K": -136, "900 K": -139}, "gap_of_these_bands_eV": 6.1}, "structure": {"origin_choice": 2, "cell": {"a": 8.603}, "sites": [["Mg", "16c", 0, 0, 0], ["Hf", "8b", 0.375, 0.375, 0.375], ["O", "32e", 0.2433, 0.2433, 0.2433]], "relaxed_in": "r²SCAN", "starting_structure": "a calculated one from the Open Quantum Materials Database"}, "ground_state": {"method": "r²SCAN", "program": "dft", "energy_above_hull_meV_per_atom": 78, "magnetic_order": "none"}, "notes_on_the_results": {"notes": ["The bands are r²SCAN's, corrected by a fit to HSE06's own levels at 34 k-points. Near the edges the fit misses a point that is left out of it by about 2 meV, on average.", "The bands have a gap of 6.10 eV, against a gap of 5.22 eV in r²SCAN with spin–orbit coupling.", "Within 0.3 eV of their bottom, the conduction bands have minima at Γ (one valley).", "A null Seebeck coefficient at one doping is where the Fermi level would lie over 0.5 eV beyond the gap, which wasn't calculated."]}, "run_times": {"this_property": ["r²SCAN+SOC single point with band energies, 3 runs (14 atoms, 4×4×4 k-mesh): from 7 s (bands at 16 k-points) to 20 s (bands at 70 k-points) on 16 vCPUs (AMD EPYC), summing to 38 s.", "r²SCAN+SOC single point with band energies, 2 runs (14 atoms, 4×4×4 k-mesh, bands at 4 k-points): 12 to 14 s each on 4 vCPUs (AMD EPYC).", "Gaussian-process model of a hybrid's correction to the bands, 3 runs: 1 s each on 4 vCPUs (AMD EPYC), summing to 3 s.", "HSE06+SOC single point with band energies, 2 runs (14 atoms, 3×3×3 k-mesh, light settings): 74 s (bands at 12 k-points) and 85 s (bands at 18 k-points) on 16 vCPUs (AMD EPYC).", "BoltzTraP2, band interpolation and Boltzmann transport (14 atoms, 12 bands, 66 irreducible k-points): 5 s on 4 vCPUs (AMD EPYC).", "BoltzTraP2, band interpolation and search for valleys (14 atoms, 12 bands, 66 irreducible k-points): 2 s on 4 vCPUs (AMD EPYC).", "Together these used 55 vCPU-minutes."]}}